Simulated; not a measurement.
{"formula": "Sm2O2(CN2)", "space_group": "P-3m1", "property": "refractive index and optical absorption", "method": {"name": "r²SCAN by independent particles, moved to HSE06's gap, without excitons, local fields, phonons or spin–orbit coupling", "program": "our DFT code"}, "notes": ["Local fields, which are strong in a molecule or a molecular ion, would lower the index most along its bonds, and can halve the birefringence, though they hardly changed a carbonate's. The 4f electrons of Sm are held in the core, so every transition from or to them is missing, and the real crystal can absorb light below these onsets.", "The remaining notes are on the crystal's structure and ground state.", "Sm is calculated as trivalent, with its 4f electrons held in the core, so their moment and levels are left out. Its PAW file is pslibrary's, regenerated with an added f projector that was set by agreement with VASP.", "The gap in r²SCAN is usually too narrow, but the 4f levels that are left out, above all Pr's and Tb's, can really lie inside a wide gap, and make the real one narrower still."], "values": {"refractive_index_at_long_wavelengths": 1.96, "electronic_permittivity": 3.85, "refractive_index_at_589_nm": 2.0, "refractive_index_at_589_nm_by_polarisation": {"across c": 1.88, "along c": 2.22}, "birefringence_at_long_wavelengths": 0.306, "birefringence_at_589_nm": 0.335, "abbe_number": 36, "onset_of_direct_absorption_at_1_per_μm_eV": 5.58, "onset_above_band_gap_eV": 0.53, "onset_of_direct_absorption_at_10_per_μm_eV": 5.97, "direct_absorption_at_589_nm_per_μm": 0, "efficiency_of_an_ideal_solar_cell_0.5_μm_thick_by_direct_absorption_percent": 0.0}, "structure": {"cell": {"a": 3.828, "c": 8.269}, "sites": [["Sm", "2d", "1/3", "2/3", 0.3207], ["C", "1a", 0, 0, 0], ["O", "2d", "1/3", "2/3", 0.6031], ["N", "2c", 0, 0, 0.1485]], "relaxed_in": "r²SCAN", "starting_structure": "a calculated one from the Materials Project"}, "ground_state": {"method": "r²SCAN", "program": "our DFT code", "energy_above_hull_meV_per_atom": 0, "magnetic_order_without_4f_moments": "none"}, "notes_on_the_results": {"notes": ["Every transition is moved up by 0.84 eV, which makes the least direct gap 5.05 eV, as in HSE06. That is also its band gap.", "The transition across r²SCAN's least direct gap, at Γ, is forbidden or nearly so: its Kane energy 2|p|²/m is under 0.01 eV. The first transition at that point whose mean Kane energy is 1 eV or more lies 0.82 eV higher.", "Direct absorption that is under 1 per μm, but can still matter in a thick piece, begins at the least direct gap of 5.05 eV.", "The polarisations' onsets lie close together: their spread, from where one reaches 1 per μm to where all do, is 0.03 eV.", "Up to 12 eV, the mean ε₂, smoothed, has peaks of 6.7 at 7.3 eV, 6.7 at 8.1 eV, 5.1 at 9.5 eV and 4.4 at 11.0 eV.", "The onsets share the error of HSE06's gap. In our tests on crystals other than halides to which it gave 4 to 6 eV, HSE06 missed 14 measured band gaps by 0.4 eV on average, nearly always too narrow, and 28 edges of absorption by as much, either way."], "on_the_method": {"known_error": "We have no test with 4f electrons held in the core, and in our tests on 54 other crystals with direct gaps over 1.2 eV, it missed the refractive index measured below the gap by 3% on average."}}, "run_times": {"this_property": ["Our DFT code, HSE06 single point with band energies (7 atoms, 75 k-points, bands at 6 k-points): 31 s on 16 vCPUs (AMD EPYC).", "Our DFT code, r²SCAN single point with independent-particle optics, 2 runs (7 atoms, 243 k-points): 7 s (1 k-point for the optics, 24 empty bands) and 91 s (33 empty bands) on 4 vCPUs (AMD EPYC).", "Together these used 15 vCPU-minutes."]}}